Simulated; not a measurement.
{"formula": "CsK(SH)2", "space_group": "Pm", "property": "Bader charges", "method": {"name": "r²SCAN+rVV10, with Bader's analysis of the density", "program": "our DFT code", "known_error": "In our tests on over 100 crystals, our DFT code's and VASP's mean charges of an element differed by 0.01 e in the median, and by about 0.3 e at most, in perchlorates, where our DFT code's match a calculation with all the electrons."}, "notes": ["A Bader charge is not an oxidation state: in a salt it's usually smaller, and in an alloy it also counts how the atoms share the space.", "Our own script averages the atoms' charges, and gives any maximum of the density on a bond between two like atoms of a non-metal or metalloid to those atoms.", "The remaining notes are on the crystal's structure and ground state.", "The gap in r²SCAN+rVV10 is typically 20 to 30% too narrow, by our tests."], "values": {"mean_charges_e": {"Cs": 0.8, "K": 0.85, "H": -0.11, "S": -0.71}, "mean_basin_volumes_Å3": {"Cs": 37.7, "K": 24.7, "H": 7.9, "S": 39.9}}, "structure": {"cell": {"a": 4.536, "b": 5.198, "c": 6.94, "beta": 101.64}, "sites": [["Cs", "1a", 0, 0, 0], ["K", "1b", 0.4523, 0.5, 0.5235], ["H", "1a", 0.7085, 0, 0.3583], ["H", "1b", 0.7731, 0.5, 0.1628], ["S", "1a", 0.9518, 0, 0.5059], ["S", "1b", 0.5, 0.5, 0.0432]], "relaxed_in": "r²SCAN+rVV10", "starting_structure": "a calculated one from the Open Quantum Materials Database"}, "ground_state": {"method": "r²SCAN+rVV10", "program": "our DFT code", "energy_above_hull_meV_per_atom": 46, "magnetic_order": "none"}, "run_times": {"this_property": ["Our DFT code, r²SCAN+rVV10 single point with Bader charges (6 atoms, 240 k-points): 22 s on 4 vCPUs (Intel Xeon)."]}}